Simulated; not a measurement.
{"step": "H2* + F* → HF* + H*", "face": "CsCl-type RuSi(110)", "about": "Part of a network of reactions for the thermal atomic layer deposition of RuSi on itself. The slab was cut from the crystal at rev-vdW-DF2's lattice (a = 2.931 Å), and is 6.3 Å thick, with its lowest 50% of atoms held and Ru and Si outermost. In rev-vdW-DF2 it had the lowest surface energy of 8 endings of 5 low-index faces that aren't polar, each in its smallest cell, at chemical potentials midway between those of the film's equilibria with its two neighbouring solids. In rev-vdW-DF2's tests of this slab with Cl, CO and an adatom, a finer k-mesh than the energies' moved an energy of adsorption by up to 0.03 eV (1.5%), a wider cell (where the site was the same) by 0.02 eV (1.1%), and more held layers by 0.04 eV (2.2%), where the percentages are of those energies' mean size. The film is taken to be this form of the crystal, though it may grow in another, or be amorphous.", "method": "Plane-wave PAW DFT in our DFT code. rev-vdW-DF2 made the structures and vibrations, from starts that learned potentials proposed, and r²SCAN+rVV10, optB88-vdW and RPBE are single points on those structures. optB88-vdW is close kin to rev-vdW-DF2, so their agreement shows little, and RPBE has no dispersion, so it binds large fragments too weakly. A star marks what is adsorbed. Each fragment is alone in its cell on a clean face, where a film that grows is crowded and rough. Energies are electronic, with no zero-point energy unless they say so. The slab is Ru32Si32, with its lowest 32 atoms held, in a cell of 0.97 nm² by 22.5 Å, with a dipole correction. Its k-mesh is 2×2 shifted for structures and 3×3 for energies, which are extrapolated from a Gaussian smearing of 0.2 eV. Each energy had a search for lower electronic states. rev-vdW-DF2's also tested for a magnet, and the other methods have spin only where it found one. Wavenumbers are with the slab held still, so by the reduced mass the stretch of a bond to one of its atoms is too low, by up to about half where that atom is much the lighter. Reactants and products are each at their lowest found, and apart, from runs that aren't among those timed here. For a metal complex that any cycle doses, a whole silane, H2, O2, O3 and N2O, that is only among the forms in which it lands from the gas. Atoms count as bonded within 1.22 times the sum of their covalent radii plus 0.1 Å, and hollows of different stacking aren't told apart.", "search": "The learned potential PET-MAD began 18 scans and 40 guesses with the bonds half made, and refined the lowest, which it also tried at 24 other places. Another learned potential climbed from 32 copies of the lowest tops. DFT tried 3 of the lowest paths, and a lower one may exist. Moves between sites and conformers are taken to be faster than the step. One calculator jumped between all these structures, which is the likely cause of any warning on its trajectory's energy.", "known_errors": ["Against 15 barriers of small molecules on Ru, Rh, Ir and NiAl, derived from measurements (three are those of functionals that match molecular beams, one of them RPBE), the mean absolute error was 0.41 eV (46% of the mean size) in rev-vdW-DF2, 0.50 (55%) in r²SCAN+rVV10, 0.35 (39%) in optB88-vdW and 0.16 (18%) in RPBE. On average rev-vdW-DF2 put the 7 from the gas 0.56 eV (77%) too low, the 5 splittings on the surface 0.29 eV (31%) too low and the 3 recombinations 0.28 eV (22%) too high. In rev-vdW-DF2, 29 differences between them of over 0.2 eV (0.87 on average) were 58% off, and 86% had the right sign. So rev-vdW-DF2 missed our pass mark (0.2 eV and 25%, with differences under 50% off and 85% right in sign). RPBE met it. Trends between faces are barely tested. No measured case had a halogen, a precursor or a large ligand, or was on Mo or a silicide.", "A random 162 steps were searched again on PET-MAD alone, about three times as hard and from another seed. In rev-vdW-DF2 its top was over 0.1 eV lower (about 14% of a typical barrier) in 24, and that much higher in 11. Only 10 of the lower ones were converged saddles that lead to the products, and those were at most 0.5 eV lower.", "As a test of the program alone, VASP made r²SCAN+rVV10 single points on the same structures for 1099 steps of smaller fragments without spin. Its barriers differed from our DFT code's by a mean 0.004 eV (0.6% of their mean size), and by at most 0.03."], "outcome": "The top is a saddle that was converged on DFT's forces, with a negative curvature along its mode. DFT relaxations from its two sides gave the structures before and after it. Those could stop at 0.05 eV/Å, so either may be a shelf and no true minimum.", "top_above_the_reactants_eV": {"rev-vdW-DF2": 0.94, "r²SCAN+rVV10": 0.98, "optB88-vdW": 1.06, "RPBE": 1.04, "range": "0.12 eV, 12% of their mean size (0.12 eV without RPBE)"}, "reaction_energy_eV": {"rev-vdW-DF2": 0.75, "r²SCAN+rVV10": 0.84, "optB88-vdW": 0.87, "RPBE": 0.62, "range": "0.25 eV, 32% of their mean size (0.12 eV without RPBE)", "signs": "agree"}, "rates": {"about": "By transition-state theory, at kT/h over the highest in free energy of the top and the two sides, with no tunnelling, diffusion or count of equivalent paths. Where two fragments meet, a constant is per site, and is to be multiplied by both coverages. The adsorbate's atoms vibrate harmonically on a rigid slab, with imaginary modes and those under 50 cm⁻¹ raised to that, which understates the entropy of what is loosely bound.", "°C": [200, 300, 400], "forward": {"rev-vdW-DF2_zero_point_change_to_the_top_eV": -0.04, "rev-vdW-DF2_prefactor_over_the_top_at_300_°C_per_s": "3.2e+12", "log10_rate_constant_per_s": {"rev-vdW-DF2": [2.9, 4.6, 5.8], "r²SCAN+rVV10": [2.5, 4.2, 5.5], "optB88-vdW": [1.6, 3.5, 4.9], "RPBE": [1.9, 3.7, 5.0], "range": [1.3, 1.1, 0.9], "range_without_RPBE": [1.3, 1.1, 0.9]}}, "backward": {"rev-vdW-DF2_zero_point_change_to_the_top_eV": -0.03, "rev-vdW-DF2_prefactor_over_the_top_at_300_°C_per_s": "5.9e+10", "log10_rate_constant_per_s": {"rev-vdW-DF2": [9.2, 9.4, 9.5], "r²SCAN+rVV10": [9.7, 9.8, 9.8], "optB88-vdW": [9.2, 9.4, 9.5], "RPBE": [6.7, 7.3, 7.8], "range": [3.0, 2.5, 2.0], "range_without_RPBE": [0.5, 0.4, 0.3]}}}, "in_rev-vdW-DF2": {"apart": {"H2*": "H to 1 Ru (×2)", "F*": "F to 1 Si", "HF*": "no bond to the slab", "H*": "H to 1 Ru"}, "along_the_path": {"before": {"eV_against_the_top_on_the_structures_mesh": -0.1, "parting_H1–H2_Å": 0.85, "forming_H1–F3_Å": 2.24, "bonded": "H to 1 Ru (×2); F to 1 Ru"}, "top": {"eV_against_the_top_on_the_structures_mesh": 0.0, "parting_H1–H2_Å": 0.94, "forming_H1–F3_Å": 1.42, "bonded": "H to 1 Ru; F to 1 Ru"}, "after": {"eV_against_the_top_on_the_structures_mesh": -0.35, "parting_H1–H2_Å": 1.59, "forming_H1–F3_Å": 0.97, "bonded": "H to 1 Ru"}}, "at_the_top": {"bonds_to_the_slab_Å": {"H2–Ru(s)": [1.77], "F3–Ru(s)": [2.13]}, "own_bonds_Å": {"H1–H2": 0.94}, "bader_charge_e": -0.54, "bader_charges_e": {"H1": 0.32, "H2": -0.2, "F3": -0.67}, "work_function_eV": {"clean": 5.14, "with_it": 5.4}, "d_band_centre_of_the_bonded_atoms_when_clean_eV": -1.33, "largest_move_of_a_slab_atom_Å": 0.13, "wavenumbers_cm-1": "564i 97 212 396 404 847 855 1481 1940", "structure_Å": "H1 0.00 0.00 1.74; H2 0.55 0.77 1.74; F3 -0.81 -1.13 2.00; Ru(s) 0.57 0.80 -0.03; Ru(s) -1.08 -1.54 -0.07"}}, "run_times": ["a search for a fragment's poses with the learned potential PET-MAD (66 atoms): 206 s on 16 vCPUs (AMD EPYC).", "a search for a step's saddles with the learned potential PET-MAD (67 atoms): 947 s on 16 vCPUs (Intel Xeon).", "rev-vdW-DF2 search for a saddle and its ends in our DFT code, with the learned potential PET-MAD choosing the steps, 2 runs (67 atoms): 207 to 569 s each on 16 vCPUs (AMD EPYC, Intel Xeon).", "rev-vdW-DF2 relaxation of a slab in our DFT code (64 atoms): 22 s on 16 vCPUs (AMD EPYC).", "rev-vdW-DF2 single point on a slab in our DFT code, with a search for lower electronic states, 3 runs (64 to 67 atoms): 13 to 262 s each on 16 vCPUs (AMD EPYC).", "r²SCAN+rVV10 single point on a slab in our DFT code, with a search for lower electronic states, 2 runs (64 to 67 atoms): 57 to 79 s each on 16 vCPUs (AMD EPYC).", "optB88-vdW single point on a slab in our DFT code, with a search for lower electronic states, 2 runs (64 to 67 atoms): 25 to 41 s each on 16 vCPUs (AMD EPYC, Intel Xeon).", "RPBE single point on a slab in our DFT code, with a search for lower electronic states, 2 runs (64 to 67 atoms): 15 to 19 s each on 16 vCPUs (AMD EPYC).", "searches for saddles and their ends with a learned potential, and not DFT (67 atoms): 6 s on one shared H100.", "rev-vdW-DF2 force constants of an adsorbate by finite differences in our DFT code (67 atoms): 288 s on 16 vCPUs (Intel Xeon)."]}